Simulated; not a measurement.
{"formula": "AgInP2Se6", "space_group": "P-31c", "property": "refractive index and optical absorption", "method": {"name": "r²SCAN+rVV10 by independent particles, moved to HSE06's gap, without excitons, local fields, phonons or spin–orbit coupling", "program": "dft", "known_error": "In our tests on 54 crystals with direct gaps over 1.2 eV, it missed the refractive index measured below the gap by 3% on average, while Abbe numbers were about a quarter too high, and absorption near the edge was often only half the measured."}, "notes": ["Local fields would lower the index and the absorption most for light polarised perpendicular to its layers. In our tests on four layered semiconductors, that index less the one within the layers was 0.2 to 0.6 too high, so a large birefringence may be half the real one, and a small one many times too small or of the wrong sign.", "The onsets share the error of HSE06's gap. In our tests on 80 compounds of Cu or Ag, HSE06 missed the measured gap by 0.35 eV on average, and was usually too narrow.", "The remaining notes are on the crystal's structure and ground state.", "r²SCAN+rVV10 puts Cu's and Ag's filled d levels too high, so such a compound's gap is typically 0.6 to 1.1 eV too narrow, and can close."], "caution": "Some of these results are doubtful; see the notes after them.", "values": {"refractive_index_at_long_wavelengths": 2.82, "electronic_permittivity": 7.95, "refractive_index_at_589_nm": 3.18, "refractive_index_at_589_nm_by_polarisation": {"across c": 3.35, "along c": 2.83}, "birefringence_at_long_wavelengths": 0.356, "birefringence_at_589_nm": 0.519, "abbe_number": null, "onset_of_direct_absorption_at_1_per_μm_eV": 2.09, "onset_above_band_gap_eV": 0.65, "onset_of_direct_absorption_at_10_per_μm_eV": 2.86, "direct_absorption_at_589_nm_per_μm": 1.0, "efficiency_of_an_ideal_solar_cell_0.5_μm_thick_by_direct_absorption_percent": 15.4}, "structure": {"cell": {"a": 6.492, "c": 13.416}, "sites": [["Ag", "2c", "1/3", "2/3", 0.25], ["In", "2a", 0, 0, 0.25], ["P", "4f", "1/3", "2/3", 0.6656], ["Se", "12i", 0.0159, 0.3373, 0.6183]], "relaxed_in": "r²SCAN+rVV10", "starting_structure": "a measured one from the Crystallography Open Database"}, "ground_state": {"method": "r²SCAN+rVV10", "program": "dft", "energy_above_hull_meV_per_atom": 0, "magnetic_order": "none"}, "notes_on_the_results": {"notes": ["Every transition is moved up by 0.53 eV, which makes the least direct gap 1.58 eV, as in HSE06. The band gap in HSE06 is 1.45 eV, and without phonons nothing is absorbed between the two.", "The transition across r²SCAN+rVV10's least direct gap, at Γ, is forbidden or nearly so: its Kane energy 2|p|²/m is under 0.01 eV. The first transition at that point whose mean Kane energy is 1 eV or more lies 0.92 eV higher.", "Direct absorption that is under 1 per μm, but can still matter in a thick piece, begins at the least direct gap of 1.58 eV.", "Some polarisation reaches 1 per μm at 1.98 eV, and at 2.45 eV all of them do, a spread of 0.47 eV. By axis, it is first reached at 1.98 eV across c and 2.45 eV along c.", "Up to 9 eV, the mean ε₂, smoothed, has peaks of 11 at 3.8 eV, 9.4 at 5.1 eV, 9.3 at 6.1 eV and 9.8 at 7.1 eV.", "Light of 589 nm lies above the direct gap, so the index there is the real part of a complex one, which we haven't tested and which can change fast with the wavelength. The mean index rises by 0.3377 from 656 to 486 nm, for an Abbe number of 6.5, which doesn't count, since the crystal absorbs at or near those wavelengths.", "Sunlight (AM1.5G) offers 31.0 mA/cm² above the band gap of 1.45 eV, of which a film 500 nm thick on a mirror, with no reflection at its front, absorbs 14.8 by direct transitions. With only the radiative loss of a perfect absorber with that gap, a film's efficiency would be 15.4%."]}, "run_times": {"this_property": ["HSE06 single point with band energies (20 atoms, 48 k-points, bands at 2 k-points): 50 s on 32 vCPUs (AMD EPYC).", "r²SCAN+rVV10 single point with independent-particle optics (20 atoms, 75 k-points, 90 empty bands): 11 min on 4 vCPUs (AMD EPYC).", "r²SCAN+rVV10 single point with independent-particle optics (20 atoms, 75 k-points, 1 k-point for the optics, 30 empty bands): 18 s on 16 vCPUs (Intel Xeon).", "Together these used 77 vCPU-minutes."]}}